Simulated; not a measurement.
{"formula": "Rb4NaMn3Br12", "space_group": "Im-3m", "property": "relaxed structure and formation energy", "method": {"name": "r²SCAN+U+rVV10 (U = 1.7 eV on Mn)", "program": "dft", "known_error": "On oxides and halides with a U in our tests, it missed measured formation enthalpies by 0.03 eV per atom and volumes by 2% on average. Its competing phases and elements may have used any of our builds. Put on one zero, their energies agreed within 0.13 meV per atom in nine of ten, but about one magnetic run in fifty ended in another state."}, "notes": ["A learned potential took the relaxation's first steps, and DFT finished it. No distortion of lower symmetry was looked for, except any that an order of spins or orbitals brings, so the crystal may be unstable against one.", "The hull is built from a list of measured and predicted phases of these elements, in the same method. Most of those were relaxed by a learned potential and then loosely by DFT, which in a few left the potential's cell as it was.", "The energies of the metals with a U, and of O₂, F₂ and Cl₂, each have a shift that is fitted to measured formation enthalpies.", "The states at the Fermi level are averaged over about 0.1 eV.", "A label such as Br1 counts that element's sites, in the structure's order.", "The formation energy is relative to bcc Rb, bcc Na, Mn's fitted energy and solid Br₂.", "Our list of phases has no other structure of this formula, so none was compared.", "r²SCAN+U+rVV10 can choose the wrong magnetic order, or give one to a crystal that really has none."], "caution": "Some of these results are doubtful; see the notes after them.", "values": {"formation_energy_eV_per_atom": -1.548, "energy_above_hull_meV_per_atom": 27, "band_gap_eV": 0.0, "states_at_fermi_level_per_eV_per_atom": 0.25, "unenhanced_sommerfeld_coefficient_mJ_per_K2_per_mol_of_atoms": 0.58, "density_g_per_cm3": 4.05, "volume_Å3_per_atom": 30.5, "magnetic_order": "ferromagnetic", "kind_of_order_is_decided_in_this_method": true, "net_moment_μB_per_formula_unit": 14.0, "dimensions_of_bonding": 3, "is_polar": false, "nearest_neighbours_Å": {"Mn–Br": 2.54, "Na–Br": 2.8, "Rb–Br": 3.78}, "neighbours": {"Rb": "12 Br at 3.78 Å [RbBr₁₂ cuboctahedron]", "Na": "6 Br at 2.80 Å [NaBr₆ octahedron]", "Mn": "6 Br (2 at 2.54 and 4 at 2.67 Å) [MnBr₆ octahedron]", "Br1": "2 Mn at 2.67 Å (180° apart) and 4 Rb at 3.78 Å", "Br2": "1 Mn at 2.54 Å, 1 Na at 2.80 Å and 4 Rb at 3.78 Å"}, "lowest_mixture_of_other_formulas": [{"formula": "RbMnBr3", "space_group": "Pnma", "share_of_atoms": 0.708, "formation_energy_eV_per_atom": -1.585, "structure_is_by_analogy": true}, {"formula": "NaBr", "space_group": "Fm-3m", "share_of_atoms": 0.1, "formation_energy_eV_per_atom": -1.8, "structure_is_from": "the Materials Project"}, {"formula": "RbBr3", "space_group": "Pnma", "share_of_atoms": 0.1, "formation_energy_eV_per_atom": -1.063, "structure_is_by_analogy": true}, {"formula": "Rb4MnBr6", "space_group": "R-3c", "share_of_atoms": 0.092, "formation_energy_eV_per_atom": -1.812, "structure_is_by_analogy": true}], "energy_above_that_mixture_meV_per_atom": 27}, "structure": {"cell": {"a": 10.686}, "sites": [["Rb", "8c", 0.25, 0.25, 0.25], ["Na", "2a", 0, 0, 0], ["Mn", "6b", 0, 0.5, 0.5], ["Br", "12d", 0.25, 0, 0.5], ["Br", "12e", 0.2624, 0, 0]], "relaxed_in": "r²SCAN+U+rVV10 (U = 1.7 eV on Mn)", "before_relaxation": {"source": "a calculated one from the Alexandria database", "space_group": "Im-3m", "cell": {"a": 10.858}, "sites": [["Rb", "8c", 0.25, 0.25, 0.25], ["Na", "2a", 0, 0, 0], ["Mn", "6b", 0, 0.5, 0.5], ["Br", "12d", 0.25, 0, 0.5], ["Br", "12e", 0.2671, 0, 0]]}}, "notes_on_the_results": {"notes": ["Through its 6 Br, Na shares corners with 6 Mn. Through its 6 Br, Mn shares corners with 2 Na and 4 Mn (Mn–Br–Mn 180°). That count leaves out Rb.", "Occupations of the d shells' natural orbitals, out of 1 for each spin, with U = 1.7 eV on Mn: Mn, majority 1.00 × 3, 0.96, 0.94 and minority 0.13, 0.09, 0.04 × 2, 0.03.", "The electrons with a U may settle in several states, and this is the lowest that a search found in this cell.", "Its Fermi level lies about 0.2 eV below a gap of about 3.0 eV, with 1 hole between them for every 20 atoms. A functional without exact exchange, or a high symmetry, can spread out a carrier that the real crystal traps.", "The crystal comes out as a metal with its U, which suits insulators: a U favours moments, and an order of charges or orbitals that would open a gap can be missed."]}, "run_times": {"relaxation_and_ground_state": ["The learned potential PET-OMat, first guess at the structure, which DFT may not use (20 atoms): 11 s on 4 vCPUs (AMD EPYC).", "r²SCAN+U+rVV10 single point, 8 runs (20 atoms, spin-polarised): from 18 s to 25 s (both of those: 3×3×3 k-mesh, light settings) on 4 vCPUs (Intel Xeon), summing to 2.9 min.", "r²SCAN+U+rVV10 single point, 9 runs (spin-polarised): from 4 s (20 atoms, 3×3×3 k-mesh, light settings) to 3.3 min (80 atoms, 64 k-points) on 16 vCPUs, summing to 6.1 min.", "r²SCAN+U+rVV10 search for the lowest filling of the orbitals, 2 runs (20 atoms, 2×2×2 k-mesh, spin-polarised, light settings): 42 to 45 s each on 4 vCPUs (Intel Xeon).", "r²SCAN+U+rVV10 relaxation, 3 runs (spin-polarised): from 13 s (20 atoms, 4×4×4 k-mesh, 5 steps) to 53 s (80 atoms, 16 k-points, 6 steps) on 16 vCPUs, summing to 91 s.", "r²SCAN+U+rVV10 single point with band energies, 2 runs (20 atoms, 256 k-points, spin-polarised): 46 s (bands at 11 k-points) and 53 s (bands at 32 k-points) on 16 vCPUs (Intel Xeon).", "Together these used 2.8 vCPU-hours."]}}